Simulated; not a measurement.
{"film": "CoAl", "face": "CoAl(110)", "precursor": "Co(acac)3", "co_reactants": ["AlH(CH3)2"], "abbreviations": {"Hacac": "acetylacetone (enol), C5H8O2", "acac": "acetylacetonate, C5H7O2"}, "about": "A calculated cycle of thermal atomic layer deposition (ALD), in growth on one face of the film itself, so it says nothing of nucleation on another material. Its values are calculated, and use a measurement only where they say so. The precursor and the process may never have been tried, and volatility wasn't calculated. * marks an adsorbed species, (g) a gas and (s) a solid. Formulas show which atoms are joined, and no multiple bonds.", "caveat": "In rev-vdW-DF2's tests of this slab with Cl, CO and an adatom, a finer k-mesh than the energies' moved an energy of adsorption by up to 0.02 eV (0.8%), a wider cell (where the site was the same) by 0.006 eV (0.3%), and more held layers by 0.04 eV (1.9%), where the percentages are of those energies' mean size. The clean slab has no moment in rev-vdW-DF2, but r²SCAN+rVV10 has a magnetic state that is 41 meV an atom lower, which isn't used.", "series": ["Thermal ALD on CoAl(110) with AlH(CH3)2, in which the metal's precursor changes", "Thermal ALD on CoAl(110) from Co(acac)3, in which the co-reactant changes", "Thermal ALD from Co(acac)3 and AlH(CH3)2, in which the film or its face changes"], "conditions": "Co(acac)3 at 10 Pa for 2 s, then AlH(CH3)2 at 100 Pa for 10 s, each followed by 5 s in vacuum. Single AlH(CH3)2 units are in equilibrium with larger molecules, which are taken to land as such units with no barrier.", "method": {"slab": "The slab was cut from the crystal at rev-vdW-DF2's lattice (a = 2.839 Å), and is 6.2 Å thick, with its lowest 50% of atoms held and Al and Co outermost. It's the face that NiAl and RhAl have lowest in rev-vdW-DF2, and its surface energy is 5% above that of CoAl's own lowest, (210), at the middle of the film's range of chemical potentials.", "dft": "Plane-wave PAW DFT in our DFT code. Each adsorbed fragment and each step was calculated alone on a slab about 11 to 14 Å wide. Learned potentials proposed poses and paths, and rev-vdW-DF2 gave the structures and the adsorbates' harmonic vibrations. r²SCAN+rVV10, optB88-vdW and RPBE are single points on those. optB88-vdW is close kin to rev-vdW-DF2, so their agreement shows little. RPBE has no dispersion, and can leave a molecule unbound on those structures, which acts as a false barrier to its landing, so its kinetics means little for bulky precursors. r²SCAN+rVV10 would make this slab a magnet, so for states with a moment it ran without spin, and rev-vdW-DF2's change with spin was added. ", "network": "The steps were listed by rule: the loss of each ligand, the scissions of small fragments, chosen transfers of H and of ligands, and the ways to volatile products. A step outside that list may be faster. A metal complex or silane that any of our cycles doses is taken only in the pose in which it lands, even where a step makes it on the face. Some have a form that is lower by 0.2 to about 2 eV, so such a step can be far too slow. A larger ligand breaks down only by the one or two routes that a rough search with the learned potential PET-MAD found easiest, and takes H in one order. That choice matters: for one Ru precursor, adding other cycles' carbon fragments cut the growth 7 to 600 times, and the precursor's own deposition thousands of times. The co-reactant by itself runs on all this cycle's steps, which depend on the precursor's ligands, so its own deposit, and whether growth counts as self-limited, can differ greatly between cycles on one face.", "rates": "Harmonic transition-state theory, on the adsorbates' own modes less a saddle's lowest, with those under 50 cm⁻¹ raised to that, and ideal gases with their full entropy. There's no tunnelling, and equivalent paths count once. Diffusion and a molecule's landing in its adsorbed state are assumed to have no barrier. An atom joins or leaves a solid, with no barrier, as a bare adatom. On a flat face a lone one usually lies well above the solid, so the last ligand may leave more easily at a real step or island. A metal atom can also do so with one of the face's O, as at a kink, and in a further run with one halogen. Either can give etching, which may or may not be real. Where DFT's layers of a compound film's own elements, or of Al or Zn, gather into islands, atoms also pass straight between those and the solids, which can speed etching as well as growth, though a step's values are a lone adatom's. Other atoms first have to leave theirs.", "simulation": "Our own mean-field rate equations, with 15 sites a nm² and nothing fitted to measurements, ran from the clean face for up to 100 cycles. Residues can go on building up for thousands, so even a growth that isn't marked as still changing may later fall, or stop. By-products never return, one with a metal, Si or B but no C or H leaves no faster than its vapour pressure in that functional allows (where it isn't also a reactant, and the calculated solids and 100 Pa of O2 can make it up; RPBE's is often many powers of ten above the others', and can give false etching), and the face keeps its structure. In a cycle, residues stay on top and block the face, and a solid that their chemical potentials favour is only noted. The precursor was also run by itself, on the steps that all its cycles on this face share, and once more with its metal's carbides, nitrides, oxides and phosphides free to grow and one atomic layer of the film within reach. Any carbon of its own can also become graphite, with no barrier, in a third such run, and in no other. In those three its own O, and its N except on a nitride, are crowded as its other fragments are. No other solid has a surface of its own, so the model can miss the growth of an oxide that ends a real window. The cycles ended sooner only where they repeated exactly, or were very slow to integrate. Any others are marked as still changing if their deposit varied by over 5% plus 0.005 atoms a nm² in the last 30, unless they swing. A swing's mean can depend on the time steps. The metal and each calculated compound of the film's two elements can grow, with no barrier to nucleation or to mixing, though a bare metal atom reaches a compound only through its pure solid, and one atomic layer of the earlier film can react in each cycle, or in the whole of a reactant's run by itself. Many windows rest on that depth. Bare foreign adatoms that are under 1e-20 a site name no solid, unless the face also holds islands of them, or bare carbon chains.", "crowding": "A fragment's binding weakens as in DFT's layers of it, or of one with the same two or more atoms other than H, and steeply beyond the densest, which a small cell can make too sharp for a large ligand. Any other, and NH3, is raised by the layer's spreading pressure times its van der Waals footprint, and if it's volatile by at most its binding. Any attraction in DFT's layers is left out, unless single atoms gather into islands. A gas with a calculated vapour pressure counts as volatile above 1e-4 Pa, a sharp switch that can itself start or stop the growth. Only this cycle's own layers lend their curves, so another cycle on this face may crowd the same fragment differently. A molecule that may lie on top of the layer takes almost no room, so one that evaporates slowly can pile up past a layer. A metal complex's saddle is raised as its reactants are, and any other by the mean of its two sides. There are no hydrogen bonds between unlike species, so NH3 and H2O are hindered too much. In 5678 of our rev-vdW-DF2 calculations of a fragment or a saddle in a layer of another, made after this rule was chosen, the mean rise was 0.52 eV, and 0.80 eV by this rule, whose mean error was 0.50 eV (77% of the rises' mean size). 40% of those layers were of O, CO, Cl or F, and 75% on pure metals. A full layer can jam, since a step's products need their whole size in it, which can give a false lack of growth. Growth can be very sensitive to those sizes: making one residue 7% smaller cut one cycle's a hundredfold, and giving fragments that differ only in H their own sizes, in place of one, moved some onsets by over 200 K, in several functionals alike. The model also assumes that H crowds only H, that bare metal atoms crowd only each other, that a co-reactant's own O, N, halogen, Si, B, Al or Zn species crowd only each other (but for O beside a halide or oxide precursor), and that all the rest crowd each other. In DFT's layers those groups do crowd each other. The assumption stands in for a real layer's defects and for reactions on top of it, so the groups' amounts can add up to more than a real face holds. One further run has a single group. Where a layer was calculated in two cells, and its lone fragment binds more strongly in the wider one than in the narrower, that gain is left out, as is any smaller repulsion."}, "checks_against_measurements": ["This model missed our pass mark against published processes (70% of each outcome right, and temperatures within 50 K, better than guessing their median and 75% in order). So did an earlier version, whose cases guided its changes. It ran at its own doses, on flat faces, and is fitted to no case, but wasn't built blind to any. Growth counted, self-limited or not, at any temperature that the paper tried, unless one foreign solid stayed favoured. The figures are rev-vdW-DF2's. Its new cases are too few for a pass. Of 6 processes that grew the metal, it grew it in 3, but all of those are just old cases with one more dose. In 6 that grew an oxide or a nitride, it grew no metal, but nothing else either. For 7 precursors, its temperatures of decomposition were a mean 219 K from the published ones (42% of the absolute temperature; +162 K with its sign), or 120 K (23%; +40 K) if their carbon can become graphite, against 85 K for guessing their median. Many of the published ones are only upper bounds, and one is disputed. On the old cases, which are no test of the changes, it grew the metal in 19 of the 24 that did (RPBE in 4, and rev-vdW-DF2 in 2 if every adsorbate crowds every other), and wrongly in 3 of the 11 that didn't. It was off by 78 K (16%; +58 K) in 18 lowest reported temperatures of growth, against 47 K for guessing, and by 267 K (50%; +255 K) in 8 of decomposition, or 126 K (24%; +37 K) with graphite, against 86 K. Temperatures outside 50 to 650 °C count as those ends, and without graphite 9 of the 15 precursors didn't decompose below 650 °C. Most of the processes that grew the metal burn the ligands of Ru, Rh or Ir, and none confirms the model's growth from a chloride, or of a silicide or an aluminide.", "Against the tabulated enthalpies of 26 whole reactions of 12 precursors (halides, carbonyls and RuO₄), for each molecule of precursor, the mean absolute error was 1.57 eV (47% of the mean size) in rev-vdW-DF2, 1.59 (47%) in r²SCAN+rVV10, 1.94 (57%) in optB88-vdW and 1.76 (52%) in RPBE. Every one was too far uphill in every method, so the methods' spread doesn't show this error. VASP repeated three of them in all but RPBE, and was a further 0.05 to 0.36 eV uphill (2% to 13% of the error). In rev-vdW-DF2, 93 differences between them of over 0.3 eV (5.1 on average) were 15% off, and 95% had the right sign. So rev-vdW-DF2 missed our pass mark (0.5 eV and 15%). For 3 that burn two precursors' ligands, the mean absolute error was 5.53 eV (8.9% of the mean size) in rev-vdW-DF2, 4.46 (7.1%) in r²SCAN+rVV10, 5.67 (9.1%) in optB88-vdW and 4.88 (7.8%) in RPBE. So rev-vdW-DF2 missed our pass mark (the same).", "Against 15 barriers of small molecules on Ru, Rh, Ir and NiAl, derived from measurements (three are those of functionals that match molecular beams, one of them RPBE), the mean absolute error was 0.41 eV (46% of the mean size) in rev-vdW-DF2, 0.50 (55%) in r²SCAN+rVV10, 0.35 (39%) in optB88-vdW and 0.16 (18%) in RPBE. On average rev-vdW-DF2 put the 7 from the gas 0.56 eV (77%) too low, the 5 splittings on the surface 0.29 eV (31%) too low and the 3 recombinations 0.28 eV (22%) too high. In rev-vdW-DF2, 29 differences between them of over 0.2 eV (0.87 on average) were 58% off, and 86% had the right sign. So rev-vdW-DF2 missed our pass mark (0.2 eV and 25%, with differences under 50% off and 85% right in sign). RPBE met it. Trends between faces are barely tested. No measured case had a halogen, a precursor or a large ligand, or was on Mo or a silicide.", "Against 9 binding energies of H, O and small molecules on Ru, Rh and Ir, derived from measurements, the mean absolute error was 0.33 eV (29% of the mean size) in rev-vdW-DF2, 0.49 (43%) in r²SCAN+rVV10, 0.33 (29%) in optB88-vdW and 0.29 (25%) in RPBE. In rev-vdW-DF2, all of them were too strong. RPBE's error is mostly that of NH₃ and two alkanes, which it binds too weakly or not at all. In rev-vdW-DF2, 7 differences between them of over 0.2 eV (0.61 on average) were 25% off, and 100% had the right sign. So rev-vdW-DF2 missed our pass mark (0.2 eV and 25%, with differences under 50% off and 85% right in sign). Trends between faces are barely tested. No measured case had a halogen, a precursor or a large ligand, or was on Mo or a compound."], "this_network": {"fragments": 80, "steps": {"with a saddle": 107, "with no saddle on their lowest proposed path": 5, "with an estimated top": 4}, "layers": 14}, "how_steps_are_given": "Each functional's list is the reaction energy and the barrier (electronic, in eV), and log10 of the rate constant per second at 200, 300 and 400 °C. All are for the bare face, and count from reactants that lie apart, so crowding changes them. A rate is the constant times each reactant's coverage, and a landing's is for one site at its dose's pressure. The bonds and the prefactor are rev-vdW-DF2's, and the prefactor goes with the electronic barrier at 300 °C. The lists of fastest steps rank only scissions, chosen transfers and desorption, and not additions or most other reverse steps, which may be faster.", "cycle": {"simulation": "rev-vdW-DF2's at 400 °C", "outcome": "the cycles deposit an excess of the co-reactant's metal, with solid C favoured; the co-reactant by itself, from the clean face, goes on depositing its own metal", "route": "A closed route for one unit of film, which doesn't run at any useful rate. It's pieced together from the commonest steps in any of that simulation's cycles, with a preference for taking up a co-reactant and for ordinary by-products.", "net": {"reaction": "Co(acac)3(g) + AlH(CH3)2(g) → CoAl(s) + 11/5 CH2CCHCCH(g) + 6 CO(g) + 48/5 H2(g)", "electronic energy, and free energy at 200, 300 and 400 °C with each gas at 1 bar, in eV": {"rev-vdW-DF2": [18.14, 4.89, 2.64, 0.38], "r²SCAN+rVV10": [20.45, 7.2, 4.95, 2.69], "optB88-vdW": [17.96, 4.71, 2.46, 0.2], "RPBE": [15.46, 2.21, -0.05, -2.31]}, "agreement": "The functionals disagree on the sign at 300 °C, where they differ by up to 5.00 eV, or 198% of its mean size.", "by_other_methods": {"about": "Enthalpy at 298 K, partly from measurement. The gases and the solid's free atoms are in each method, in Gaussians, with rev-vdW-DF2's vibrations. The atoms condense by their elements' measured enthalpies of sublimation (CRC Handbook, 2000), and a compound forms from its elements in rev-vdW-DF2. It has no spin–orbit coupling, whose lowering of a heavy atom would put deposition further downhill. No rate or simulation uses it. Against the tabulated enthalpies of 12 reductions of gaseous halides and oxides by H₂, the mean absolute error was 0.46 eV (20% of the mean size) in ωB97M-V, 0.55 (23%) in ωB97M(2) and 0.35 (15%) in CCSD(T). So ωB97M-V missed our pass mark (0.5 eV and 15%). On the 26 reactions by which the slabs' methods were checked, the mean absolute error was 0.72 eV (21% of the mean size) in ωB97M-V, 0.85 (25%) in ωB97M(2) and 0.32 (9.4%) in CCSD(T). On the 3 that burn ligands, the mean absolute error was 1.68 eV (2.7% of the mean size) in ωB97M-V, 1.68 (2.7%) in ωB97M(2) and 0.32 (2.1%) in CCSD(T) (on the 1 that gave a value). No scored case had Rh or Ir. The double hybrid ωB97M(2) can break down on Ni and Co complexes: it gives 4.0 eV for Ni(CO)4 → Ni + 4 CO, over twice CCSD(T)'s 1.9. No scored case had Co.", "enthalpy_at_25_°C_eV": {"ωB97M-V": 14.33, "ωB97M(2)": 15.02}}}, "doses": [{"dose": "Co(acac)3", "sum": "1/7 Co2Al9(s) + Co(acac)3(g) → 9/7 CoAl(s) + 11/5 CCCHCC* + 4 CO(g) + 47/5 H2(g) + 2 O*", "steps": [{"step": "Co(acac)3(g) → Co(acac)3*", "rev-vdW-DF2": [-2.26, 0.0, 3.6, 3.6, 3.6], "r²SCAN+rVV10": [-2.81, 0.0, 3.6, 3.6, 3.6], "optB88-vdW": [-2.21, 0.0, 3.6, 3.6, 3.6], "RPBE": [1.4, 1.4, -20.6, -18.0, -16.2]}, {"step": "Co(acac)3* → Co(CH3C(O)CHC(CH2)O)(acac)2* + H*", "rev-vdW-DF2": [-1.27, 0.17, 11.9, 12.0, 12.1], "r²SCAN+rVV10": [-1.25, 0.2, 11.6, 11.8, 11.9], "optB88-vdW": [-1.11, 0.25, 11.1, 11.4, 11.5], "RPBE": [0.01, 10.1, 10.6, 10.9], "bonds_at_the_saddle": "C–H 1.35 Å", "log10_prefactor": 13.5}, {"step": "Co(CH3C(O)CHC(CH2)O)(acac)2* → Co(acac)2* + CH3C(O)CHC(CH2)O*", "note": "Its lowest proposed path had no saddle. Any further barrier is the height of a pose on that path over the lowest one.", "rev-vdW-DF2": [-1.16, 0.19, 11.8, 12.2, 12.5], "r²SCAN+rVV10": [-1.12, 10.7, 11.3, 11.7], "optB88-vdW": [-1.0, 0.2, 11.7, 12.2, 12.5], "RPBE": [-1.45, 0.0, 13.0, 13.1, 13.1], "log10_prefactor": 13.9}, {"step": "Co(acac)2* → Co(CH3C(O)CHC(CH2)O)(acac)* + H*", "rev-vdW-DF2": [-0.17, 0.57, 8.5, 9.3, 9.9], "r²SCAN+rVV10": [-0.16, 0.56, 8.7, 9.4, 10.0], "optB88-vdW": [-0.28, 0.58, 8.4, 9.2, 9.8], "RPBE": [-0.62, 0.63, 7.8, 8.8, 9.4], "bonds_at_the_saddle": "C–H 1.52 Å", "log10_prefactor": 14.3}, {"step": "Co(CH3C(O)CHC(CH2)O)(acac)* → Co(acac)* + CH3C(O)CHC(CH2)O*", "note": "Its top is the highest of several saddles.", "rev-vdW-DF2": [-0.45, 0.68, 6.3, 7.5, 8.4], "r²SCAN+rVV10": [-0.1, 1.8, 3.9, 5.3], "optB88-vdW": [-0.27, 0.66, 6.5, 7.7, 8.5], "RPBE": [-0.25, 0.25, 10.8, 11.3, 11.6], "bonds_at_the_saddle": "Co–O 1.98 Å", "log10_prefactor": 13.5}, {"step": "Co(acac)* → Co(CH3C(O)CHC(CH2)O)* + H*", "rev-vdW-DF2": [-0.31, 0.85, 5.7, 7.1, 8.1], "r²SCAN+rVV10": [0.86, 5.6, 7.0, 8.0], "optB88-vdW": [-0.26, 0.84, 5.8, 7.2, 8.2], "RPBE": [-0.51, 0.45, 10.0, 10.7, 11.1], "bonds_at_the_saddle": "C–H 1.47 Å", "log10_prefactor": 14.6}, {"step": "Co(CH3C(O)CHC(CH2)O)* → Co* + CH3C(O)CHC(CH2)O*", "rev-vdW-DF2": [-0.03, 0.49, 6.9, 7.7, 8.4], "r²SCAN+rVV10": [0.1, 6.6, 7.5, 8.2], "optB88-vdW": [0.03, 0.51, 6.7, 7.6, 8.2], "RPBE": [0.47, 0.95, 2.0, 3.7, 4.9], "bonds_at_the_saddle": "Co–O 2.30 Å", "log10_prefactor": 12.1}, {"step": "CH3C(O)CHC(CH2)O* → CH3CCHC(CH2)O* + O*", "times": "3", "rev-vdW-DF2": [-0.26, 0.77, 5.6, 6.9, 7.9], "r²SCAN+rVV10": [-0.47, 0.78, 5.4, 6.8, 7.7], "optB88-vdW": [-0.35, 0.71, 6.2, 7.4, 8.3], "RPBE": [-0.2, 0.93, 3.9, 5.5, 6.7], "bonds_at_the_saddle": "C–O 1.95 Å", "log10_prefactor": 13.7}, {"step": "CH3CCHC(CH2)O* → CH3CCHCCH2* + O*", "times": "3", "rev-vdW-DF2": [-0.65, 0.54, 8.4, 9.3, 9.9], "r²SCAN+rVV10": [-0.66, 0.66, 7.0, 8.1, 8.9], "optB88-vdW": [-0.71, 8.6, 9.4, 10.0], "RPBE": [0.61, 7.6, 8.6, 9.3], "bonds_at_the_saddle": "C–O 1.75 Å", "log10_prefactor": 14.0}, {"step": "CH3CCHCCH2* → CH3CCHCCH* + H*", "times": "3", "rev-vdW-DF2": [-0.69, 0.2, 12.2, 12.4, 12.5], "r²SCAN+rVV10": [-0.86, 0.14, 12.9, 12.9, 13.0], "optB88-vdW": [-0.63, 0.28, 11.3, 11.7, 11.9], "RPBE": [-0.6, 0.27, 11.4, 11.8, 12.0], "bonds_at_the_saddle": "C–H 1.53 Å", "log10_prefactor": 14.2}, {"step": "CH3CCHCCH* → CH2CCHCCH* + H*", "times": "3", "rev-vdW-DF2": [-0.32, 0.72, 5.9, 7.0, 7.8], "r²SCAN+rVV10": [-0.46, 0.74, 5.7, 6.9, 7.7], "optB88-vdW": [-0.22, 0.86, 4.5, 5.8, 6.8], "RPBE": [-0.15, 0.93, 3.7, 5.2, 6.3], "bonds_at_the_saddle": "C–H 1.55 Å", "log10_prefactor": 13.4}, {"step": "CH2CCHCCH* → CHCCHCCH* + H*", "times": "3", "rev-vdW-DF2": [-0.4, 0.42, 9.7, 10.2, 10.6], "r²SCAN+rVV10": [-0.47, 0.4, 9.8, 10.4, 10.8], "optB88-vdW": [-0.3, 0.53, 8.5, 9.2, 9.8], "RPBE": [-0.24, 0.57, 8.0, 8.8, 9.5], "bonds_at_the_saddle": "C–H 1.57 Å", "log10_prefactor": 13.9}, {"step": "CHCCHCCH* → CHCCHCC* + H*", "times": "3", "rev-vdW-DF2": [-0.05, 0.84, 5.5, 6.9, 7.9], "r²SCAN+rVV10": [-0.09, 0.86, 5.3, 6.7, 7.7], "optB88-vdW": [-0.03, 0.87, 5.2, 6.6, 7.6], "RPBE": [-0.02, 0.88, 5.1, 6.5, 7.6], "bonds_at_the_saddle": "C–H 1.53 Å", "log10_prefactor": 14.3}, {"step": "CHCCHCC* → CCCHCC* + H*", "times": "3", "rev-vdW-DF2": [0.23, 1.04, 3.6, 5.3, 6.6], "r²SCAN+rVV10": [0.2, 1.13, 2.6, 4.5, 5.9], "optB88-vdW": [0.27, 1.06, 3.4, 5.2, 6.4], "RPBE": [0.28, 1.09, 3.0, 4.8, 6.1], "bonds_at_the_saddle": "C–H 1.60 Å", "log10_prefactor": 14.5}, {"step": "CCCHCC* → CCCCC* + H*", "times": "4/5", "rev-vdW-DF2": [0.65, 1.65, -2.8, 0.0, 2.0], "r²SCAN+rVV10": [0.72, 1.73, -3.5, -0.6, 1.5], "optB88-vdW": [0.66, 1.7, -3.2, -0.3, 1.7], "RPBE": [0.85, 1.76, -3.9, -0.9, 1.2], "bonds_at_the_saddle": "C–H 1.61 Å", "log10_prefactor": 14.6}, {"step": "CCCCC* → CCC* + C2*", "times": "4/5", "rev-vdW-DF2": [0.12, 1.4, -1.5, 2.9], "r²SCAN+rVV10": [0.07, 1.37, 1.3, 3.1], "optB88-vdW": [0.07, 1.44, -1.9, 0.7, 2.6], "RPBE": [0.06, 1.3, -0.4, 2.0, 3.6], "bonds_at_the_saddle": "C–C 1.91 Å", "log10_prefactor": 13.4}, {"step": "CCC* → C2* + C*", "times": "4/5", "rev-vdW-DF2": [-0.07, 1.19, 0.1, 2.3, 3.8], "r²SCAN+rVV10": [-0.11, 1.14, 0.7, 2.8, 4.3], "optB88-vdW": [-0.14, 1.2, 0.0, 2.2, 3.8], "RPBE": [0.18, 1.41, -2.2, 0.4, 2.2], "bonds_at_the_saddle": "C–C 1.86 Å", "log10_prefactor": 12.8}, {"step": "1/7 Co2Al9(s) → 2/7 CoAl(s) + Al*", "reaction_energy_eV": {"rev-vdW-DF2": -0.38, "r²SCAN+rVV10": -0.4, "optB88-vdW": -0.4, "RPBE": -0.17}}, {"step": "C2* → 2 C*", "times": "8/5", "rev-vdW-DF2": [-0.5, 1.18, 0.6, 2.8, 4.3], "r²SCAN+rVV10": [-0.77, 1.17, 0.7, 2.9, 4.3], "optB88-vdW": [-0.38, 1.28, -0.5, 1.8, 3.5], "RPBE": [-0.2, 1.53, -3.1, -0.4, 1.6], "bonds_at_the_saddle": "C–C 2.00 Å", "log10_prefactor": 13.1}, {"step": "C* + O* → CO*", "times": "4", "rev-vdW-DF2": [-0.25, 1.7, -4.5, -1.4, 0.8], "r²SCAN+rVV10": [-0.12, 1.91, -6.7, -3.2, -0.8], "optB88-vdW": [-0.19, 1.76, -5.2, -1.9, 0.3], "RPBE": [-0.82, 1.52, -2.6, 0.2, 2.1], "bonds_at_the_saddle": "C–O 1.75 Å", "log10_prefactor": 13.5}, {"step": "CO* → CO(g)", "times": "4", "rev-vdW-DF2": [2.3, 2.3, -7.9, -3.8, -0.9], "r²SCAN+rVV10": [2.53, 2.53, -10.3, -5.8, -2.6], "optB88-vdW": [2.23, 2.23, -7.1, -3.2, -0.4], "RPBE": [1.9, 1.9, -3.6, -0.3, 2.1], "log10_prefactor": 16.4}, {"step": "2 H* → H2*, with no saddle by assumption", "times": "47/5", "note": "Many starts of H2* fell apart as they relaxed on the learned potential PET-MAD, so the simulation lets it split and rejoin with no saddle, beside any path that has one. DFT didn't test that.", "reaction_energy_eV": {"rev-vdW-DF2": 1.43, "r²SCAN+rVV10": 1.67, "optB88-vdW": 1.3, "RPBE": 1.2}}, {"step": "H2* → H2(g)", "times": "47/5", "rev-vdW-DF2": [0.04, 0.04, 11.6, 11.5, 11.4], "r²SCAN+rVV10": [0.04, 0.04, 11.7, 11.6, 11.5], "optB88-vdW": [0.05, 0.05, 11.5, 11.4, 11.3], "RPBE": [0.0, 0.0, 12.1, 11.9, 11.8], "log10_prefactor": 11.9}, {"step": "Co* → Co(s)", "note": "r²SCAN+rVV10's energy is left out, since the adatom's borrowed change with spin wouldn't cancel against the solid's own. That functional's simulation still uses it.", "reaction_energy_eV": {"rev-vdW-DF2": -0.96, "optB88-vdW": -0.91, "RPBE": -0.7}}, {"step": "Co(s) + Al* → CoAl(s)", "reaction_energy_eV": {"rev-vdW-DF2": -0.65, "r²SCAN+rVV10": -0.53, "optB88-vdW": -0.62, "RPBE": -0.77}}]}, {"dose": "AlH(CH3)2", "sum": "2/7 CoAl(s) + AlH(CH3)2(g) + 11/5 CCCHCC* + 2 O* → 1/7 Co2Al9(s) + 11/5 CH2CCHCCH(g) + 2 CO(g) + 1/5 H2(g)", "steps": [{"step": "AlH(CH3)2(g) → AlH(CH3)2*", "rev-vdW-DF2": [-2.56, 0.0, 3.7, 4.8, 4.9], "r²SCAN+rVV10": [-2.85, 0.0, 2.7, 4.1, 4.8], "optB88-vdW": [-2.49, 0.0, 3.6, 4.7, 4.9], "RPBE": [-1.82, 0.0, 4.6, 5.0, 4.9]}, {"step": "AlH(CH3)2* → AlH(CH3)* + CH3*", "note": "Its lowest proposed path had no saddle. Any further barrier is the height of a pose on that path over the lowest one.", "rev-vdW-DF2": [-0.62, 0.0, 13.0, 13.1, 13.0], "r²SCAN+rVV10": [-0.85, 0.0, 13.0, 13.1, 13.1], "optB88-vdW": [-0.47, 0.0, 12.2, 12.2, 12.2], "RPBE": [-0.44, 0.06, 11.5, 11.6, 11.7], "log10_prefactor": 13.1}, {"step": "AlH(CH3)* → Al(CH3)* + H*", "rev-vdW-DF2": [-0.12, 0.02, 13.0, 13.1, 13.1], "r²SCAN+rVV10": [-0.09, 0.04, 13.0, 13.1, 13.1], "optB88-vdW": [-0.1, 0.03, 13.0, 13.1, 13.1], "RPBE": [-0.11, 0.03, 13.0, 13.1, 13.1], "bonds_at_the_saddle": "Al–H 2.30 Å", "log10_prefactor": 13.3}, {"step": "Al(CH3)* → Al* + CH3*", "rev-vdW-DF2": [0.53, 1.29, -1.5, 0.8, 2.4], "r²SCAN+rVV10": [0.5, 1.38, -2.5, 0.0, 1.7], "optB88-vdW": [0.64, 1.37, -2.4, 0.1, 1.8], "RPBE": [0.96, 1.66, -5.5, -2.5, -0.4], "bonds_at_the_saddle": "Al–C 2.38 Å", "log10_prefactor": 12.1}, {"step": "CH3* → CH2* + H*", "times": "2", "rev-vdW-DF2": [-0.11, 0.39, 9.9, 10.5, 10.9], "r²SCAN+rVV10": [-0.19, 0.43, 9.5, 10.2, 10.6], "optB88-vdW": [-0.01, 0.43, 9.4, 10.1, 10.6], "RPBE": [-0.02, 0.44, 9.4, 10.1, 10.5], "bonds_at_the_saddle": "C–H 1.72 Å", "log10_prefactor": 13.9}, {"step": "CH2* → CH* + H*", "times": "2", "rev-vdW-DF2": [-0.65, 0.05, 12.9, 12.9, 12.9], "r²SCAN+rVV10": [-0.65, 0.06, 12.8, 12.8, 12.9], "optB88-vdW": [-0.65, 0.06, 12.7, 12.8, 12.8], "RPBE": [-0.62, 0.06, 12.8, 12.8, 12.9], "bonds_at_the_saddle": "C–H 1.50 Å", "log10_prefactor": 13.3}, {"step": "CH* + O* → HCO*", "times": "2", "rev-vdW-DF2": [0.74, 1.21, 0.0, 2.2, 3.8], "r²SCAN+rVV10": [0.81, 1.32, -1.2, 1.3, 3.0], "optB88-vdW": [0.81, 1.26, -0.6, 1.8, 3.4], "RPBE": [1.21, 0.0, 2.3, 3.8], "bonds_at_the_saddle": "C–O 1.72 Å", "log10_prefactor": 12.9}, {"step": "HCO* → CO* + H*", "times": "2", "rev-vdW-DF2": [-1.13, 0.62, 7.3, 8.4, 9.1], "r²SCAN+rVV10": [-1.18, 0.78, 5.6, 6.9, 7.9], "optB88-vdW": [0.62, 7.3, 8.3, 9.1], "RPBE": [-1.38, 0.56, 7.9, 8.9, 9.5], "bonds_at_the_saddle": "C–H 1.15 Å", "log10_prefactor": 13.8}, {"step": "CCCHCC* + H* → CHCCHCC*", "times": "11/5", "rev-vdW-DF2": [-0.23, 0.81, 4.1, 5.7, 6.7], "r²SCAN+rVV10": [-0.2, 0.93, 2.8, 4.6, 5.8], "optB88-vdW": [-0.27, 0.78, 4.4, 5.9, 6.9], "RPBE": [-0.28, 0.81, 4.1, 5.6, 6.7], "bonds_at_the_saddle": "C–H 1.60 Å", "log10_prefactor": 12.8}, {"step": "CHCCHCC* + H* → CHCCHCCH*", "times": "11/5", "rev-vdW-DF2": [0.05, 0.89, 3.7, 5.3, 6.5], "r²SCAN+rVV10": [0.09, 0.95, 3.0, 4.8, 6.1], "optB88-vdW": [0.03, 0.9, 3.5, 5.2, 6.4], "RPBE": [0.02, 0.9, 3.6, 5.3, 6.4], "bonds_at_the_saddle": "C–H 1.53 Å", "log10_prefactor": 13.1}, {"step": "CHCCHCCH* + H* → CH2CCHCCH*", "times": "11/5", "rev-vdW-DF2": [0.4, 0.81, 3.9, 5.4, 6.5], "r²SCAN+rVV10": [0.47, 0.86, 3.3, 4.9, 6.1], "optB88-vdW": [0.3, 0.82, 3.7, 5.3, 6.4], "RPBE": [0.24, 0.82, 3.8, 5.4, 6.5], "bonds_at_the_saddle": "C–H 1.57 Å", "log10_prefactor": 12.5}, {"step": "CH2CCHCCH* → CH2CCHCCH(g)", "times": "11/5", "rev-vdW-DF2": [4.42, 4.42, -26.8, -18.7, -13.0], "r²SCAN+rVV10": [5.05, 5.05, -33.5, -24.2, -17.7], "optB88-vdW": [4.16, 4.16, -24.1, -16.4, -11.1], "RPBE": [3.01, 3.01, -11.8, -6.3, -2.4], "log10_prefactor": 20.2}, {"step": "CO* → CO(g)", "times": "2", "values": "as above"}, {"step": "2 H* → H2*, with no saddle by assumption", "times": "1/5", "values": "as above"}, {"step": "H2* → H2(g)", "times": "1/5", "values": "as above"}, {"step": "2/7 CoAl(s) + Al* → 1/7 Co2Al9(s)", "reaction_energy_eV": {"rev-vdW-DF2": 0.38, "r²SCAN+rVV10": 0.4, "optB88-vdW": 0.4, "RPBE": 0.17}}]}]}, "competing_reactions": {"fastest_steps_of_each_reactant_and_ligand": {"Co(acac)3*": [{"step": "Co(acac)3* → Co(CH3C(O)CHC(CH2)O)(acac)2* + H*", "values": "as above"}, {"step": "Co(acac)3* → Co(acac)2* + acac*", "note": "Its top is the highest of several saddles.", "rev-vdW-DF2": [-2.08, 0.36, 10.1, 10.7, 11.2], "r²SCAN+rVV10": [-2.05, 6.8, 8.0, 8.9], "optB88-vdW": [-1.8, 0.32, 10.6, 11.1, 11.5], "RPBE": [-1.2, 0.06, 13.0, 13.1, 13.1], "bonds_at_the_saddle": "Co–O 2.11 Å", "log10_prefactor": 13.9}, {"step": "Co(acac)3* → Co(acac)3(g)", "rev-vdW-DF2": [2.26, 2.26, -1.8, 2.5, 5.5], "r²SCAN+rVV10": [2.81, 2.81, -7.7, -2.3, 1.3], "optB88-vdW": [2.21, 2.21, -1.3, 2.9, 5.8], "RPBE": [-1.4, 0.0, 13.0, 13.1, 13.1], "log10_prefactor": 22.4}], "AlH(CH3)2*": [{"step": "AlH(CH3)2* → Al(CH3)2* + H*", "rev-vdW-DF2": [-0.03, 0.03, 13.0, 13.1, 13.1], "r²SCAN+rVV10": [0.01, 0.04, 13.0, 13.1, 13.1], "optB88-vdW": [-0.01, 0.04, 13.0, 13.1, 13.1], "RPBE": [-0.04, 0.02, 13.0, 13.1, 13.1], "bonds_at_the_saddle": "Al–H 2.33 Å", "log10_prefactor": 13.3}, {"step": "AlH(CH3)2* → AlH(CH3)* + CH3*", "values": "as above"}, {"step": "AlH(CH3)2* → AlH(CH3)2(g)", "rev-vdW-DF2": [2.56, 2.56, -9.7, -5.1, -1.9], "r²SCAN+rVV10": [2.85, 2.85, -12.9, -7.7, -4.2], "optB88-vdW": [2.49, 2.49, -9.0, -4.5, -1.4], "RPBE": [1.82, 1.82, -1.8, 1.4, 3.6], "log10_prefactor": 17.3}], "acac*": [{"step": "acac* → CH3C(O)CHC(CH2)O* + H*", "rev-vdW-DF2": [-0.35, 0.56, 8.0, 8.9, 9.5], "r²SCAN+rVV10": [-0.32, 0.63, 7.3, 8.3, 9.0], "optB88-vdW": [-0.31, 0.61, 7.5, 8.4, 9.1], "RPBE": [-0.24, 0.73, 6.2, 7.4, 8.2], "bonds_at_the_saddle": "C–H 1.50 Å", "log10_prefactor": 13.8}, {"step": "acac* → CH3CCHC(CH3)O* + O*", "rev-vdW-DF2": [-0.28, 0.57, 7.5, 8.5, 9.3], "r²SCAN+rVV10": [-0.36, 0.65, 6.7, 7.8, 8.6], "optB88-vdW": [-0.37, 0.45, 8.8, 9.6, 10.1], "RPBE": [-0.24, 0.53, 7.9, 8.9, 9.5], "bonds_at_the_saddle": "C–O 1.76 Å", "log10_prefactor": 13.5}, {"step": "acac* → CH3C(CH)O* + CH3CO*", "rev-vdW-DF2": [-0.08, 0.64, 7.1, 8.2, 9.0], "r²SCAN+rVV10": [-0.05, 0.81, 5.2, 6.7, 7.7], "optB88-vdW": [-0.1, 0.61, 7.4, 8.5, 9.3], "RPBE": [-0.33, 0.48, 8.7, 9.6, 10.2], "bonds_at_the_saddle": "C–C 1.85 Å", "log10_prefactor": 13.8}], "CH3*": [{"step": "CH3* → CH2* + H*", "values": "as above"}, {"step": "CH3* → CH3(g)", "rev-vdW-DF2": [2.3, 2.3, -7.2, -3.0, -0.2], "r²SCAN+rVV10": [2.32, 2.32, -7.3, -3.2, -0.3], "optB88-vdW": [2.18, 2.18, -5.8, -1.9, 0.8], "RPBE": [1.69, 1.69, -0.7, 2.3, 4.4], "log10_prefactor": 17.2}]}, "the_precursor_alone": {"about": "One dose and purge of the precursor on the clean face at 400 °C, in rev-vdW-DF2's simulation.", "gases_given_off_less_taken_up_per_nm2": {"H2(g)": 6.4, "Co(acac)3(g)": -0.66, "CO(g)": 0.4}, "left_on_each_nm2": {"O*": 3.6, "CCCHCC*": 1.0, "CCC*": 0.97, "Co*": 0.23, "C*": 0.23, "CCCCC*": 0.21}, "one_of_its_routes": "Co(acac)3(g) → Co(s) + 3 CCCHCC* + 9 H2(g) + 6 O*", "steps": [{"step": "Co(acac)3(g) → Co(acac)3*", "values": "as above"}, {"step": "Co(acac)3* → Co(CH3C(O)CHC(CH2)O)(acac)2* + H*", "values": "as above"}, {"step": "Co(CH3C(O)CHC(CH2)O)(acac)2* → Co(acac)2* + CH3C(O)CHC(CH2)O*", "values": "as above"}, {"step": "Co(acac)2* → Co(CH3C(O)CHC(CH2)O)(acac)* + H*", "values": "as above"}, {"step": "Co(CH3C(O)CHC(CH2)O)(acac)* → Co(acac)* + CH3C(O)CHC(CH2)O*", "values": "as above"}, {"step": "Co(acac)* → Co(CH3C(O)CHC(CH2)O)* + H*", "values": "as above"}, {"step": "Co(CH3C(O)CHC(CH2)O)* → Co* + CH3C(O)CHC(CH2)O*", "values": "as above"}, {"step": "CH3C(O)CHC(CH2)O* → CH3CCHC(CH2)O* + O*", "times": "3", "values": "as above"}, {"step": "CH3CCHC(CH2)O* → CH3CCHCCH2* + O*", "times": "3", "values": "as above"}, {"step": "CH3CCHCCH2* → CH3CCHCCH* + H*", "times": "3", "values": "as above"}, {"step": "CH3CCHCCH* → CH2CCHCCH* + H*", "times": "3", "values": "as above"}, {"step": "CH2CCHCCH* → CHCCHCCH* + H*", "times": "3", "values": "as above"}, {"step": "CHCCHCCH* → CHCCHCC* + H*", "times": "3", "values": "as above"}, {"step": "CHCCHCC* → CCCHCC* + H*", "times": "3", "values": "as above"}, {"step": "2 H* → H2*, with no saddle by assumption", "times": "9", "values": "as above"}, {"step": "H2* → H2(g)", "times": "9", "values": "as above"}, {"step": "Co* → Co(s)", "values": "as above"}]}, "by_thermodynamics": {"about": "Each reactant's most favourable overall reaction by itself or with the film, whatever its rate, among the calculated solids and this network's gases, by rev-vdW-DF2's free energy at 300 °C.", "Co(acac)3": {"reaction": "4 CoAl(s) + Co(acac)3(g) → 2 Al2O3(s) + 5 Co(s) + 39/4 C(s) + 21/4 CH4(g)", "electronic energy, and free energy at 200, 300 and 400 °C with each gas at 1 bar, in eV": {"rev-vdW-DF2": [-19.05, -21.28, -21.65, -22.0], "r²SCAN+rVV10": [-20.88, -23.1, -23.48, -23.82], "optB88-vdW": [-20.06, -22.29, -22.66, -23.01], "RPBE": [-15.67, -17.89, -18.27, -18.62]}, "agreement": "The functionals agree on the sign at 300 °C, where they differ by up to 5.21 eV, or 24% of its mean size."}, "AlH(CH3)2": {"reaction": "4/9 CoAl(s) + AlH(CH3)2(g) → 2/9 Co2Al5(s) + 1/12 Al4C3(s) + 7/4 CH4(g)", "electronic energy, and free energy at 200, 300 and 400 °C with each gas at 1 bar, in eV": {"rev-vdW-DF2": [-1.83, -1.82, -1.85, -1.86], "r²SCAN+rVV10": [-1.96, -1.96, -1.98, -2.0], "optB88-vdW": [-1.71, -1.71, -1.73, -1.74], "RPBE": [-1.72, -1.72, -1.74, -1.76]}, "agreement": "The functionals agree on the sign at 300 °C, where they differ by up to 0.25 eV, or 14% of its mean size."}}, "decomposition_in_the_gas": {"method": "Single points in Gaussian bases in our DFT code, on PBE0-D3(BJ) structures, for the single steps that a search with the learned potential OrbMol-v2 found likeliest. Saddles have transition-state theory's rates, and bonds that break without one a ceiling, from rejoining at every collision. The rates are for 10 Pa of the vapour in 100 Pa of N2, and are forward ones alone, so less is lost where the products rejoin. Surfaces, chains and routes of several steps aren't counted, and can be far faster. Against 5 measured rates of silanes' and aluminium alkyls' eliminations at high pressure, the rates were off by a mean factor of 18.1 in ωB97M-V, 19.8 in PBE0-D3(BJ) and 86.0 in r²SCAN-D4. As free-energy barriers, in ωB97M-V, 8 differences between them of over 0.2 eV (0.68 on average) were 29% off, and 100% had the right sign. So ωB97M-V missed our pass mark (tenfold, with differences under 50% off and 85% right in sign). No transition metal's rate was checked, nor the slowing at low pressure. These rates aren't in the simulation.", "Co(acac)3": {"fastest_at_400_°C": "Co(acac)3 → Co(acac)2 + acac", "doubts": ["Some of these results are doubtful; see the notes after them."], "log10 of a ceiling on the calculated channels' forward rate per second at 200, 300 and 400 °C": {"ωB97M-V": [3.7, 6.5, 6.8], "PBE0-D3(BJ)": [6.1, 6.8, 6.8], "r²SCAN-D4": [-4.1, 0.7, 4.1], "ωB97M(2)": [-4.9, 0.1, 3.5]}, "notes_on_the_results": {"doubts": ["The fastest channel, Co(acac)3 → Co(acac)2 + acac, needs a change of spin, so its real rate may be lower by many powers of ten."]}}, "AlH(CH3)2": {"fastest_at_400_°C": "AlH(CH3)2 → AlH(CH3) + CH3", "log10 of a ceiling on the calculated channels' forward rate per second at 200, 300 and 400 °C": {"ωB97M-V": [-20.9, -14.0, -9.5], "PBE0-D3(BJ)": [-19.9, -12.5, -7.8], "r²SCAN-D4": [-18.8, -11.5, -6.9], "ωB97M(2)": [-21.1, -13.9, -9.3], "CCSD(T)": [-20.2, -13.2, -8.7]}, "notes_on_the_results": {"doubts": ["The splitting of Al2H2(CH3)4 or Al3H3(CH3)6 isn't counted as decomposition. In ωB97M-V, under 0.1% of the formula units in 10 Pa are single AlH(CH3)2 at 100 °C, and 99.9% at 400 °C. The total lacks their reactions with each other, and the oligomers' own channels."]}}}}, "simulated_growth": {"about": "Simulated every 25 °C. Growth is the metal's atoms a nm² in the last cycle, and counts from 0.15. It's unlimited, as in chemical vapour deposition, if it's over 30 or if a dose of the precursor by itself still deposits over a quarter as much after 200 to 1,900 s of it, on the shared steps, which lack any traps or routes that this cycle's add. That deposit may then still be changing, by tenfold or more. What one reactant deposits otherwise is named at about that share, and etching is a net loss of the metal. Such rates assume an endless supply of gas. Self-limited growth needn't be saturated, since the cycle may clear the residues that stop a reactant by itself. A window is where growth is self-limited, the metal's share of the deposit is within 9 at.% of the film's, the precursor doesn't go on depositing with its residues, and no foreign solid is named. One is named only if it's favoured at the end of every dose (in unlimited growth, of the precursor's), among the elements and the incomplete set of compounds, nearly all binary, that were calculated. The face also has to hold over one atom a nm² of each of its foreign elements, even if only in whole ligands, so a solid may be favoured within a window too. Of several, the one that gains most for each of its atoms is named, though another may be more stable. All four functionals put every checked deposition from a halide, a carbonyl or RuO4 too far uphill, by about half of its enthalpy's mean size, so a lack of growth, or etching, may be false even where they agree.", "doubt": "The precursor's carbon has no sink in the model's main runs, so any that stays shuts the face, and limits the growth by assumption. A lack of deposition by the precursor alone, or a window's upper end, is therefore no sign that it's stable. In the other limit, if its carbon can also become graphite with no barrier, which may be too easy, the precursor alone first goes on depositing at 550 °C in rev-vdW-DF2. Only bare C atoms and chains become graphite, so any other fragments can jam the face, and delay that by over 100 K.", "rev-vdW-DF2": {"outcomes": {"50 to 150 °C": "no growth of CoAl, with solid C favoured", "175 °C": "no growth of CoAl, with solid C favoured; the co-reactant by itself, from the clean face, goes on depositing its own metal", "200 to 650 °C": "the cycles deposit an excess of the co-reactant's metal, with solid C favoured; the co-reactant by itself, from the clean face, goes on depositing its own metal"}, "°C": [100, 150, 200, 250, 300, 350, 400], "Co in a cycle": [0, 0, 0, 0, 0, 0, 0], "Al in a cycle": [0, 0.13, 2.5, 44, 500, 3100, 7600], "Co from the precursor alone, with no sink for its carbon": [0, 0, 0, 0, 0, 0, 0.017], "Co from the precursor alone, if its residues can form solids, and its carbon graphite, with no barrier": [0, 0, 0, 0, 0, 0, 0], "atoms from AlH(CH3)2 alone, in one dose after a long exposure of the clean face": [0, 0, 2.6, 45, 500, 3100, 7700], "still_changing_in_the_last_cycle": "150 °C", "C left in broken ligands by its first dose": [12, 11, 10, 10, 10, 10, 9.6], "at_175_°C_where_the_cycles_give_no_growth": {"left_on_each_nm2": {"Al*": 14, "Al(CH3)*": 8.7, "H*": 4.4, "CCCHCC*": 2.3}}}, "r²SCAN+rVV10": {"outcomes": {"50 to 175 °C": "no growth of CoAl, with solid C favoured", "200 °C": "no growth of CoAl, with solid C favoured; the co-reactant by itself, from the clean face, goes on depositing its own metal", "225 to 650 °C": "the cycles deposit an excess of the co-reactant's metal, with solid C favoured; the co-reactant by itself, from the clean face, goes on depositing its own metal"}, "°C": [100, 150, 200, 250, 300, 350, 400], "Co in a cycle": [0, 0, 0, 0, 0, 0, 0], "Al in a cycle": [0, 0.009, 0.28, 5.6, 74, 630, 4100], "Co from the precursor alone, with no sink for its carbon": [0, 0, 0, 0, 0, 0, 0], "Co from the precursor alone, if its residues can form solids, and its carbon graphite, with no barrier": [0, 0, 0, 0.011, 0, 0, 0], "atoms from AlH(CH3)2 alone, in one dose after a long exposure of the clean face": [0, 0, 0.25, 5.5, 74, 630, 4100], "C left in broken ligands by its first dose": [11, 11, 11, 11, 11, 10], "at_200_°C_where_the_cycles_give_no_growth": {"left_on_each_nm2": {"Al*": 14, "Al(CH3)*": 7.3, "H*": 4.5, "CHCCHCC*": 2.1}}}, "optB88-vdW": {"outcomes": {"50 to 175 °C": "no growth of CoAl, with solid C favoured", "200 °C": "no growth of CoAl, with solid C favoured; the co-reactant by itself, from the clean face, goes on depositing its own metal", "225 to 350 °C": "the cycles deposit an excess of the co-reactant's metal, with solid C favoured; the co-reactant by itself, from the clean face, goes on depositing its own metal", "375 to 550 °C": "no growth of CoAl, with solid C favoured; the co-reactant by itself, from the clean face, goes on depositing its own metal", "575 to 650 °C": "no growth of CoAl, with solid C favoured"}, "°C": [100, 150, 200, 250, 300, 350, 400], "Co in a cycle": [0, 0, 0, 0, 0, 0, 0], "Al in a cycle": [0, 0, 0.4, 7.8, 96, 500, 0.59], "Co from the precursor alone, with no sink for its carbon": [0, 0, 0, 0, 0, 0, 0.013], "Co from the precursor alone, if its residues can form solids, and its carbon graphite, with no barrier": [0, 0, 0, 0.0071, 0, 0, 0], "atoms from AlH(CH3)2 alone, in one dose after a long exposure of the clean face": [0, 0, 0.39, 7.9, 97, 510, 0.89], "still_changing_in_the_last_cycle": "175 °C", "C left in broken ligands by its first dose": [11, 11, 9.9, 9.9, 10, 9.9, 9.7], "at_400_°C_where_the_cycles_give_no_growth": {"left_on_each_nm2": {"Al*": 14, "Al(CH3)*": 8.8, "CCCHCC*": 2.8, "CCCCC*": 0.87}}}, "RPBE": {"outcomes": {"50 to 650 °C": "no growth of CoAl, with solid C favoured"}, "°C": [100, 150, 200, 250, 300, 350, 400], "Co in a cycle": [0, 0, 0, 0, 0, 0, 0], "Al in a cycle": [0, 0, 0, 0, 0.031, 0.023, 0.026], "Co from the precursor alone, with no sink for its carbon": [0, 0, 0, 0, 0, 0, 0], "Co from the precursor alone, if its residues can form solids, and its carbon graphite, with no barrier": [0, 0, 0, 0, 0, 0, 0], "still_changing_in_the_last_cycle": "275 to 300 and 425 to 450 °C", "C left in broken ligands by its first dose": [0, 0, 0, 0, 0, 0, 0], "at_400_°C_where_the_cycles_give_no_growth": {"left_on_each_nm2": {"Al*": 13, "Al(CH3)*": 7.5, "CCCHCC*": 2.1, "CCC*": 1.9}}}, "rev-vdW-DF2, if every adsorbate crowds every other": {"50 to 75 °C": "no growth of CoAl, with solid C favoured", "100 °C": "no growth of CoAl, with solid Al2O3 favoured", "125 °C": "no growth of CoAl, with solid C favoured", "150 to 225 °C": "no growth of CoAl, with solid Al2O3 favoured", "250 to 275 °C": "no growth of CoAl, with solid C favoured", "300 to 325 °C": "no growth of CoAl, with solid C favoured; the co-reactant by itself, from the clean face, goes on depositing its own metal", "350 to 650 °C": "the cycles deposit an excess of the co-reactant's metal, with solid C favoured; the co-reactant by itself, from the clean face, goes on depositing its own metal"}}, "one_simulated_cycle": {"about": "Cycle 4 of rev-vdW-DF2's simulation at 400 °C, on each nm². Only the largest amounts are given.", "doses": [{"dose": "Co(acac)3", "gases_given_off_less_taken_up": {"H2(g)": 0.08, "CH3(g)": 0.012}, "left_after_its_purge": {"Al*": 14, "Al(CH3)*": 8.4, "CCCHCC*": 2.9, "CCCCC*": 0.64, "CCC*": 0.22}, "change_in_solids": {}}, {"dose": "AlH(CH3)2", "gases_given_off_less_taken_up": {"H2(g)": 18000, "AlH(CH3)2(g)": -7600, "C2H2(g)": 6900, "CH3(g)": 1100, "CH4(g)": 58, "CH3CCH(g)": 34, "CH2CCHCCH(g)": 24}, "left_after_its_purge": {"Al*": 14, "Al(CH3)*": 8.4, "CCCHCC*": 3.1, "CCCCC*": 0.49, "CCC*": 0.21}, "change_in_solids": {"Al(s)": 7600}}]}, "simulated_window_up_to_400_°C": {"rev-vdW-DF2": "none", "r²SCAN+rVV10": "none", "optB88-vdW": "none", "RPBE": "none", "agreement": "No functional has one.", "rev-vdW-DF2, if every adsorbate crowds every other": "none"}}